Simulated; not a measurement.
{"material": "amorphous SiO₂/largely crystalline HfO₂ with an oxide layer of Tb", "family": "dipole layers between amorphous silica and largely crystalline hafnia", "design": {"dopant": "Tb", "codopant": null, "share": 50}, "added_cations_1e14_per_cm2": {"Tb": 7.26}, "method": "Learned potentials made this structure. NEP89 quenched the two films, and PET-MAD relaxed them, and then, with every mass set to 25 u, melted the middle of the stack at 5000 K, held it at 3200 K for 4.5 ps, cooled it to 1400 K in 9 ps and then to 100 K, and relaxed it. r²SCAN in our DFT code at 500 eV (PAW, Γ point, dipole correction) then relaxed it for up to 12 steps, towards 0.12 eV/Å. Atoms tagged 0 stayed where the potentials put them, and those tagged 2 moved as one body. The undoped stacks' and crystalline oxides' values were calculated beforehand in our DFT code, with the same PAW files. A threshold shift is the vacuum step of a blank, which is the same stack with a layer of HfO₂, less this stack's. The learned potential is poor for open 4f shells, so it melted Y in place of Tb, and only the DFT relaxation tells the two apart. There Tb is trivalent, with its 4f electrons held in the core, so their levels are left out of the gap.", "check_against_measurements": "This method missed its check: for six elements, differences between mean shifts were 0.32 V off, where 0.25 was allowed and predicting no change gives 0.44. That supports a large change's direction, and not its size. The other quantities are unchecked. No measured shift was compared for Tb.", "limits": "There is no silicon channel, gate metal or fixed charge, and the layer was put at the interface by hand. The potentials have no explicit long-range electrostatics. PET-MAD's energies favour large dipoles more than r²SCAN's do, so it probably exaggerates differences between layers. The slab's free faces can set its gap. The melt's height is fixed by an assumed volume for each oxide, which the added thickness mostly repeats.", "note": "This is one small glass. Its step scatters from glass to glass by 0.6 to 1.2 V, depending on the layer, so only the mean of many is a prediction. A state's shares are as our DFT code divides it among the atoms, and another division would give other shares.", "caution": "Some of these results are doubtful; see the notes after them.", "zero_of_the_shifts": "The blank only adds HfO₂ to HfO₂, which should shift nothing, yet its vacuum step lies 0.26 ± 0.05 V from that of the stack with no layer, for an unknown cause. So the zero of these shifts is unsure by about that much, and those from the blank were mostly more negative than the measured ones.", "threshold_shift_of_all_cells_V": {"mean": -0.387, "standard_error": 0.08, "cells": 128, "mean_from_the_stack_with_no_layer": -0.123}, "r2SCAN": {"vacuum_step_hafnia_less_silica_eV": -0.81, "slab_gap_eV": 4.198, "highest_filled_state_shares": {"O": 0.95, "Si": 0.0, "Hf": 0.04, "Tb": 0.0}, "lowest_empty_state_shares": {"O": 0.57, "Si": 0.04, "Hf": 0.19, "Tb": 0.21}, "threshold_shift_V": -0.83, "largest_force_left_eV_per_angstrom": 0.089, "dopants": {"Tb": {"effective_coordination_number": 5.1, "oxygen_bond_angstrom": 2.283, "share_of_its_oxygens_on_Si": 0.39, "share_of_its_oxygens_on_Hf": 0.76}}, "Si_O_Si_bridges": 41, "oxygens_on_one_Si": 14, "O_O_bonds": 0}, "HSE06_on_that_structure": {"vacuum_step_hafnia_less_silica_eV": -0.879, "slab_gap_eV": 5.236}, "structure_from_the_learned_potentials": {"cell_angstrom": [10.5, 10.5, 29.0], "elements": "O O Si O Si O Si O O O O Si O Si O O Si O O O O O O Si O O O O Si O O O Si Si Si O O Si O O Si O Si O O Si Si O O Si O Si Si O Si Si O O O O O O O O O O O Si O O Si Si O O Hf Hf O O O Hf Hf O O O O Hf Hf O Hf O Hf Hf O O O O O O O Hf Hf O O O O O O O O O Hf Hf O O O Hf Hf O O Hf O Hf O O O O Hf O Hf Hf O Hf Hf O O O O O Hf O Hf O O O O O Tb O Tb O O O Tb O Tb O O Tb Tb O Tb Tb O O", "tags": "00001100111011010101000000110000100001011011001110101111010001100100101011122122111212212221211121221111211112211212122221222111222112221212122111111111111111111111", "positions_angstrom": [[2.664, 7.051, 7.29], [5.564, 3.476, 7.761], [6.219, 0.589, 6.791], [2.446, 10.055, 8.701], [2.395, 3.309, 10.788], [7.343, 10.36, 10.179], [6.163, 3.412, 6.26], [1.375, 8.033, 5.257], [8.378, 2.251, 10.209], [6.726, 6.692, 9.842], [1.236, 4.99, 13.458], [8.824, 4.387, 7.078], [5.466, 5.653, 11.765], [5.971, 4.569, 12.855], [7.292, 1.156, 7.903], [0.221, 6.667, 11.811], [5.41, 6.345, 5.767], [4.118, 6.946, 9.712], [6.736, 7.254, 5.458], [9.763, 0.188, 9.144], [0.376, 8.959, 7.508], [8.032, 5.595, 7.758], [9.531, 3.603, 8.319], [0.558, 3.048, 8.341], [3.46, 4.846, 8.339], [6.916, 9.828, 6.056], [10.005, 8.253, 16.98], [8.917, 1.738, 12.734], [0.179, 8.973, 5.91], [4.008, 6.889, 5.073], [3.392, 2.081, 8.361], [5.607, 4.732, 5.443], [0.573, 5.081, 11.977], [7.649, 8.38, 6.248], [3.836, 6.4, 8.216], [9.908, 4.815, 5.938], [5.872, 1.86, 5.794], [9.186, 8.511, 13.605], [5.21, 6.528, 7.366], [0.598, 8.823, 10.224], [8.575, 2.948, 11.671], [7.77, 8.082, 7.859], [5.394, 6.902, 10.748], [9.281, 6.99, 9.67], [9.162, 8.438, 5.611], [3.307, 0.58, 7.739], [7.922, 6.814, 8.806], [0.219, 8.992, 13.852], [9.781, 4.09, 11.722], [0.934, 4.253, 5.832], [2.201, 2.513, 12.193], [4.21, 3.451, 8.625], [8.216, 0.857, 9.296], [3.915, 2.023, 15.087], [0.677, 9.783, 8.872], [4.391, 0.587, 14.42], [0.987, 2.714, 5.211], [3.958, 3.372, 10.277], [1.383, 4.032, 7.362], [1.86, 5.415, 5.199], [4.829, 0.07, 7.487], [1.241, 2.739, 9.759], [7.187, 3.64, 12.226], [2.594, 0.757, 6.284], [7.766, 3.491, 6.279], [4.61, 3.8, 13.236], [0.278, 0.039, 5.403], [2.464, 6.873, 5.67], [5.407, 8.23, 11.618], [0.528, 1.597, 7.592], [10.019, 7.774, 10.857], [1.073, 1.298, 6.062], [8.713, 4.156, 17.948], [10.372, 5.08, 15.925], [6.25, 9.242, 16.722], [2.488, 8.755, 23.506], [1.017, 8.758, 22.113], [1.866, 6.963, 16.777], [8.988, 8.766, 21.906], [2.49, 1.754, 23.506], [0.741, 7.594, 18.39], [9.772, 10.434, 20.162], [3.014, 4.932, 15.464], [1.342, 0.007, 23.927], [9.661, 0.761, 15.169], [2.489, 5.252, 23.504], [10.406, 3.505, 22.391], [9.183, 1.602, 17.769], [7.742, 5.257, 23.49], [3.787, 7.004, 23.876], [5.152, 7.006, 22.401], [9.095, 1.702, 19.799], [3.786, 0.005, 23.881], [0.694, 5.55, 18.676], [9.852, 7.215, 19.98], [3.472, 0.506, 19.105], [8.989, 1.756, 21.908], [5.155, 2.107, 17.752], [1.02, 5.254, 22.108], [5.15, 0.006, 22.403], [7.128, 2.642, 17.374], [6.539, 7.373, 16.096], [5.552, 10.335, 20.361], [2.162, 8.46, 19.335], [3.734, 8.76, 21.92], [3.083, 0.063, 13.616], [4.0, 5.53, 18.05], [7.984, 9.562, 13.985], [5.158, 3.669, 20.224], [6.264, 8.757, 22.107], [5.153, 3.505, 22.4], [2.807, 3.476, 14.014], [10.063, 3.425, 20.271], [6.266, 1.754, 22.114], [7.158, 1.981, 19.369], [10.407, 7.006, 22.389], [3.979, 9.014, 19.708], [9.039, 7.009, 23.859], [6.596, 0.004, 23.925], [7.741, 8.757, 23.492], [8.992, 5.258, 21.906], [7.827, 1.268, 14.474], [1.342, 3.506, 23.927], [9.037, 0.009, 23.869], [3.738, 1.753, 21.92], [1.286, 2.33, 14.733], [9.63, 10.239, 16.929], [7.847, 9.408, 18.025], [7.744, 1.755, 23.496], [10.404, 0.009, 22.393], [3.786, 3.501, 23.876], [2.204, 5.014, 17.39], [5.051, 1.679, 19.678], [6.266, 5.257, 22.106], [6.597, 3.509, 23.922], [1.344, 7.003, 23.922], [5.064, 7.148, 20.256], [9.037, 3.507, 23.862], [9.323, 5.188, 19.558], [3.738, 5.252, 21.92], [5.568, 5.428, 19.332], [1.02, 1.757, 22.111], [6.598, 7.008, 23.92], [5.859, 0.716, 13.609], [8.938, 8.47, 11.925], [1.817, 4.827, 10.971], [1.008, 0.649, 13.482], [7.475, 6.168, 19.434], [10.365, 2.879, 16.314], [5.001, 8.702, 18.068], [7.112, 0.725, 16.283], [1.832, 3.071, 17.423], [6.737, 9.727, 12.031], [8.061, 3.059, 15.479], [0.773, 6.744, 14.882], [6.318, 4.618, 17.244], [4.618, 10.133, 15.743], [8.174, 5.54, 15.821], [2.97, 1.163, 17.073], [9.091, 7.063, 14.336], [7.909, 8.439, 19.952], [5.035, 5.779, 15.934], [6.486, 5.235, 14.27], [0.997, 0.206, 17.097]]}, "structure_after_r2SCAN": {"cell_angstrom": [10.5, 10.5, 29.0], "elements": "O O Si O Si O Si O O O O Si O Si O O Si O O O O O O Si O O O O Si O O O Si Si Si O O Si O O Si O Si O O Si Si O O Si O Si Si O Si Si O O O O O O O O O O O Si O O Si Si O O Hf Hf O O O Hf Hf O O O O Hf Hf O Hf O Hf Hf O O O O O O O Hf Hf O O O O O O O O O Hf Hf O O O Hf Hf O O Hf O Hf O O O O Hf O Hf Hf O Hf Hf O O O O O Hf O Hf O O O O O Tb O Tb O O O Tb O Tb O O Tb Tb O Tb Tb O O", "tags": "00001100111011010101000000110000100001011011001110101111010001100100101011122122111212212221211121221111211112211212122221222111222112221212122111111111111111111111", "positions_angstrom": [[2.664, 7.051, 7.29], [5.564, 3.476, 7.761], [6.219, 0.589, 6.791], [2.446, 10.055, 8.701], [2.419, 3.303, 10.758], [7.36, 10.328, 10.146], [6.163, 3.412, 6.26], [1.375, 8.033, 5.257], [8.414, 2.234, 10.165], [6.756, 6.741, 9.842], [1.302, 4.942, 13.404], [8.824, 4.387, 7.078], [5.499, 5.59, 11.669], [6.037, 4.544, 12.778], [7.292, 1.156, 7.903], [0.29, 6.662, 11.783], [5.41, 6.345, 5.767], [4.129, 6.958, 9.701], [6.736, 7.254, 5.458], [9.789, 0.174, 9.15], [0.376, 8.959, 7.508], [8.032, 5.595, 7.758], [9.531, 3.603, 8.319], [0.558, 3.048, 8.341], [3.46, 4.846, 8.339], [6.916, 9.828, 6.056], [10.178, 8.262, 16.76], [9.065, 1.767, 12.655], [0.179, 8.973, 5.91], [4.008, 6.889, 5.073], [3.392, 2.081, 8.361], [5.607, 4.732, 5.443], [0.638, 5.075, 11.933], [7.649, 8.38, 6.248], [3.836, 6.4, 8.216], [9.908, 4.815, 5.938], [5.872, 1.86, 5.794], [9.284, 8.525, 13.549], [5.21, 6.528, 7.366], [0.642, 8.802, 10.205], [8.656, 2.955, 11.604], [7.77, 8.082, 7.859], [5.406, 6.892, 10.734], [9.326, 6.967, 9.642], [9.162, 8.438, 5.611], [3.307, 0.58, 7.739], [7.947, 6.819, 8.804], [0.318, 9.011, 13.749], [9.834, 4.12, 11.63], [0.934, 4.253, 5.832], [2.22, 2.521, 12.163], [4.21, 3.451, 8.625], [8.235, 0.835, 9.281], [4.11, 2.052, 15.022], [0.696, 9.771, 8.87], [4.543, 0.625, 14.326], [0.987, 2.714, 5.211], [3.984, 3.355, 10.266], [1.383, 4.032, 7.362], [1.86, 5.415, 5.199], [4.829, 0.07, 7.487], [1.252, 2.724, 9.748], [7.268, 3.628, 12.165], [2.594, 0.757, 6.284], [7.766, 3.491, 6.279], [4.696, 3.733, 13.122], [0.278, 0.039, 5.403], [2.464, 6.873, 5.67], [5.398, 8.18, 11.665], [0.528, 1.597, 7.592], [10.066, 7.752, 10.83], [1.073, 1.298, 6.062], [8.864, 4.21, 17.829], [10.513, 5.138, 15.851], [6.424, 9.295, 16.585], [2.659, 8.857, 23.357], [1.189, 8.86, 21.963], [2.052, 7.01, 16.662], [9.16, 8.868, 21.756], [2.661, 1.855, 23.356], [0.899, 7.689, 18.238], [9.976, 10.55, 20.028], [3.132, 4.953, 15.361], [1.514, 0.108, 23.777], [9.806, 0.814, 15.063], [2.66, 5.353, 23.354], [10.577, 3.606, 22.241], [9.328, 1.65, 17.628], [7.914, 5.359, 23.341], [3.958, 7.106, 23.726], [5.323, 7.108, 22.251], [9.274, 1.794, 19.654], [3.957, 0.106, 23.732], [0.852, 5.647, 18.555], [10.003, 7.321, 19.82], [3.639, 0.56, 18.993], [9.16, 1.858, 21.759], [5.29, 2.192, 17.636], [1.192, 5.356, 21.958], [5.321, 0.107, 22.253], [7.259, 2.701, 17.26], [6.708, 7.438, 15.944], [5.742, 10.411, 20.208], [2.363, 8.478, 19.188], [3.906, 8.861, 21.771], [3.244, 0.135, 13.495], [4.144, 5.584, 17.952], [8.099, 9.579, 13.965], [5.344, 3.754, 20.088], [6.435, 8.859, 21.957], [5.324, 3.606, 22.25], [2.93, 3.471, 13.972], [10.233, 3.52, 20.128], [6.438, 1.856, 21.964], [7.318, 2.041, 19.234], [10.579, 7.108, 22.239], [4.156, 9.089, 19.569], [9.21, 7.111, 23.709], [6.767, 0.105, 23.775], [7.912, 8.859, 23.342], [9.163, 5.36, 21.756], [7.959, 1.318, 14.378], [1.513, 3.608, 23.777], [9.209, 0.11, 23.719], [3.91, 1.854, 21.77], [1.522, 2.242, 14.762], [9.777, 10.264, 16.8], [8.044, 9.453, 17.879], [7.915, 1.856, 23.346], [10.575, 0.11, 22.244], [3.958, 3.603, 23.726], [2.346, 5.064, 17.3], [5.216, 1.757, 19.552], [6.438, 5.359, 21.956], [6.768, 3.611, 23.772], [1.516, 7.105, 23.772], [5.28, 7.244, 20.118], [9.208, 3.609, 23.712], [9.498, 5.278, 19.422], [3.909, 5.354, 21.77], [5.732, 5.502, 19.201], [1.191, 1.859, 21.962], [6.769, 7.109, 23.77], [6.005, 0.755, 13.514], [8.986, 8.462, 11.879], [1.871, 4.83, 10.909], [1.134, 0.66, 13.382], [7.646, 6.233, 19.284], [10.494, 2.942, 16.212], [5.208, 8.743, 17.944], [7.231, 0.802, 16.177], [1.952, 3.123, 17.355], [6.782, 9.674, 12.018], [8.187, 3.12, 15.358], [0.906, 6.79, 14.794], [6.459, 4.706, 17.126], [4.77, 10.129, 15.61], [8.284, 5.579, 15.738], [3.074, 1.219, 16.964], [9.194, 7.069, 14.243], [7.987, 8.484, 19.832], [5.143, 5.89, 15.831], [6.539, 5.246, 14.17], [1.139, 0.157, 17.06]]}, "notes_on_the_results": {"known_limit": "Where our DFT code holds a lanthanide's 4f shell in the core, it uses pslibrary's PAW files with an added f projector. That projector was set by agreement with VASP, so a repeat in VASP isn't wholly independent. "}, "run_times": ["melt and quench of 2 cells with the learned potential PET-MAD, 64 runs (164 atoms): 2,140 to 5,360 s each on 4 vCPUs (AMD EPYC, Intel Xeon).", "r²SCAN relaxation in our DFT code, 128 runs (164 atoms): 125 to 1,209 s each on 16 vCPUs (AMD EPYC, Intel Xeon).", "HSE06 single point in our DFT code, 4 runs (164 atoms): 485 to 1,834 s each on 16 vCPUs (AMD EPYC, Intel Xeon)."]}